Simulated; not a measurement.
{"material": "amorphous SiO₂/largely crystalline HfO₂ with an oxide layer of La, at 10.9×10¹⁴ cations/cm²", "family": "thinner and thicker dipole layers between amorphous silica and largely crystalline hafnia", "design": {"dopant": "La", "codopant": null, "share": 50, "cations": 12}, "added_cations_1e14_per_cm2": {"La": 10.88}, "method": "Learned potentials made this structure. NEP89 quenched the two films, and PET-MAD relaxed them, and then, with every mass set to 25 u, melted the middle of the stack at 5000 K, held it at 3200 K for 4.5 ps, cooled it to 1400 K in 9 ps and then to 100 K, and relaxed it. r²SCAN at 500 eV (PAW, Γ point, dipole correction) then relaxed it for up to 12 steps, towards 0.12 eV/Å. Atoms tagged 0 stayed where the potentials put them, and those tagged 2 moved as one body. The undoped stacks' and crystalline oxides' values were calculated beforehand in the DFT code, with the same PAW files. A threshold shift is the vacuum step of a blank, which is the same stack with a layer of HfO₂, less this stack's. The blank's layer has as many cations as this one. What HSE06 adds to the blank is taken from a blank with eight. No cell was tested for whether bonds still join the silica to the hafnia.", "check_against_measurements": "At this dose the method failed its check. With La, Al and Y, mean shifts from the blank were 0.37 V off, where predicting no shift gives 0.29, though the three came out in the measured order. From the stack with no layer, which wasn't the check's zero, they were 0.20 V off. The measured values were interpolated or scaled from other doses, and the other elements and quantities are unchecked at this one. Measured with La alone, in other stacks: −55 mV for each 10¹⁴/cm² (Suarez-Segovia et al., IEEE Electron Device Letters), and −0.35 V from a cap of unknown dose (Sato et al., VLSI Symposium 2008).", "limits": "There is no silicon channel, gate metal or fixed charge, and the layer was put at the interface by hand. The potentials have no explicit long-range electrostatics. PET-MAD's energies favour large dipoles more than r²SCAN's do, so it probably exaggerates differences between layers. The slab's free faces can set its gap. The melt's height is fixed by an assumed volume for each oxide, which the added thickness mostly repeats.", "note": "This is one small glass. Its step scatters from glass to glass by 0.6 to 1.2 V, depending on the layer, so only the mean of many is a prediction. A state's shares are as the DFT code divides it among the atoms, and another division would give other shares.", "zero_of_the_shifts": "The blank only adds HfO₂ to HfO₂, which should shift nothing, yet its vacuum step lies 0.41 ± 0.05 V from that of the stack with no layer, for an unknown cause. So the zero of these shifts is unsure by about that much, and those from the blank were mostly more negative than the measured ones.", "threshold_shift_of_all_cells_V": {"mean": -0.911, "standard_error": 0.063, "cells": 128, "mean_from_the_stack_with_no_layer": -0.501}, "r2SCAN": {"vacuum_step_hafnia_less_silica_eV": -1.654, "slab_gap_eV": 4.226, "highest_filled_state_shares": {"Si": 0.02, "O": 0.92, "Hf": 0.0, "La": 0.06}, "lowest_empty_state_shares": {"Si": 0.02, "O": 0.48, "Hf": 0.13, "La": 0.37}, "threshold_shift_V": -0.108, "largest_force_left_eV_per_angstrom": 0.113, "dopants": {"La": {"effective_coordination_number": 5.45, "oxygen_bond_angstrom": 2.429, "share_of_its_oxygens_on_Si": 0.45, "share_of_its_oxygens_on_Hf": 0.48}}, "Si_O_Si_bridges": 38, "oxygens_on_one_Si": 20, "O_O_bonds": 0}, "structure_from_the_learned_potentials": {"cell_angstrom": [10.5, 10.5, 31.0], "elements": "Si O O Si O O O O O O O O O O Si O O O O Si O Si O Si O O O Si O O Si O Si Si O O O O O Si O O Si Si Si Si Si O O O O O O Si Si O O O Si Si Si Si O O O O O O Si Si O O O O Hf O O Hf Hf O O Hf O O O O O Hf Hf O O Hf Hf O O Hf O O O O O Hf O O O Hf Hf Hf O O Hf O O O Hf O O O O O O O O Hf O Hf Hf Hf Hf O O O O O O O O Hf Hf Hf Hf O O O La La O La La O O La O La O O O O O O O La O La La La O La O O O O La O", "tags": "100111110011010010000000101011011001100100010100000110010011110011111001221221222221111112221121211121212221121212221122112211212111221212221111111111111111111111111111111111", "positions_angstrom": [[5.452, 5.403, 9.903], [6.033, 1.217, 6.288], [3.886, 8.082, 8.603], [4.231, 7.352, 13.668], [0.812, 9.534, 14.746], [3.223, 8.385, 14.345], [8.587, 9.96, 10.336], [8.209, 2.77, 12.206], [4.447, 2.524, 8.014], [1.002, 2.716, 5.251], [3.589, 5.929, 13.149], [9.395, 9.712, 12.902], [8.086, 0.843, 7.973], [1.426, 7.846, 9.697], [3.244, 1.565, 8.544], [6.092, 9.52, 7.82], [0.956, 1.0, 12.728], [9.304, 9.105, 8.022], [6.905, 5.936, 6.016], [1.547, 9.244, 5.854], [5.449, 5.414, 8.266], [9.769, 4.477, 8.483], [0.288, 3.91, 7.383], [2.596, 6.413, 5.978], [1.522, 6.163, 11.618], [10.462, 9.365, 5.575], [8.712, 5.713, 17.171], [6.982, 0.121, 6.99], [5.412, 6.94, 14.688], [3.931, 5.27, 10.563], [2.14, 1.703, 5.866], [5.801, 3.28, 13.07], [10.142, 6.589, 20.841], [4.805, 9.402, 8.791], [7.857, 9.764, 5.921], [9.242, 3.315, 9.399], [9.825, 7.65, 11.166], [8.753, 5.523, 7.793], [1.642, 5.239, 5.379], [0.09, 0.066, 13.749], [5.622, 3.816, 6.115], [9.032, 7.354, 5.959], [8.516, 5.862, 6.229], [8.906, 8.938, 11.524], [4.952, 2.414, 6.463], [8.66, 5.347, 15.521], [9.152, 8.893, 6.387], [4.192, 6.049, 5.958], [2.104, 0.169, 5.314], [2.278, 7.878, 5.272], [9.487, 4.816, 5.368], [2.731, 1.903, 10.03], [0.008, 0.704, 9.231], [5.515, 5.344, 6.631], [2.284, 7.912, 8.355], [5.384, 9.435, 10.309], [2.138, 6.531, 7.532], [2.01, 1.713, 7.502], [9.153, 10.475, 8.876], [0.521, 6.755, 10.479], [2.868, 5.261, 11.815], [6.698, 3.078, 11.659], [3.814, 0.082, 8.382], [1.738, 9.137, 7.458], [0.081, 5.499, 9.574], [5.915, 1.809, 11.023], [6.445, 4.352, 10.619], [4.923, 8.166, 12.447], [5.938, 8.208, 11.199], [0.465, 4.179, 5.793], [3.65, 2.209, 5.516], [6.004, 6.878, 10.333], [7.335, 10.068, 25.683], [2.087, 3.057, 25.7], [7.293, 8.429, 21.518], [2.087, 10.062, 25.688], [4.53, 6.554, 25.749], [2.622, 8.209, 21.64], [5.959, 3.058, 24.209], [9.774, 3.061, 25.746], [7.334, 3.065, 25.676], [0.714, 10.063, 24.216], [9.776, 6.564, 25.74], [9.91, 1.215, 14.739], [8.524, 2.836, 21.363], [0.868, 10.08, 22.145], [3.403, 10.083, 21.393], [1.905, 8.157, 15.862], [7.375, 4.635, 21.647], [2.087, 6.564, 25.699], [4.53, 3.052, 25.744], [0.716, 3.064, 24.225], [2.607, 4.781, 21.541], [2.79, 1.18, 19.458], [10.099, 4.812, 23.931], [7.112, 1.347, 21.563], [2.123, 8.31, 23.737], [9.655, 9.588, 18.488], [6.17, 10.033, 22.08], [5.143, 2.854, 16.961], [7.371, 8.312, 23.732], [9.176, 7.678, 17.75], [10.098, 8.314, 23.925], [4.886, 10.408, 18.091], [2.126, 4.815, 23.744], [8.629, 8.313, 25.314], [3.379, 1.305, 25.322], [10.287, 3.268, 20.479], [3.335, 2.211, 14.378], [7.373, 4.82, 23.727], [3.282, 9.73, 19.071], [4.53, 10.055, 25.747], [6.919, 7.963, 19.597], [9.776, 10.063, 25.74], [8.626, 1.312, 25.311], [7.37, 1.313, 23.725], [9.806, 3.304, 18.502], [1.505, 8.8, 19.955], [10.098, 1.316, 23.927], [4.843, 1.306, 23.925], [3.513, 6.516, 22.028], [5.464, 5.814, 17.624], [4.848, 4.809, 23.934], [3.379, 8.304, 25.322], [9.308, 5.219, 21.134], [5.336, 6.425, 19.457], [8.626, 4.812, 25.314], [10.274, 9.802, 20.45], [5.96, 10.058, 24.214], [0.956, 3.043, 22.12], [0.325, 1.267, 20.177], [3.411, 2.881, 21.499], [2.123, 1.317, 23.737], [4.846, 8.306, 23.931], [9.314, 7.968, 21.24], [7.336, 6.564, 25.693], [0.947, 6.609, 21.844], [0.717, 6.563, 24.222], [5.965, 6.559, 24.219], [3.382, 4.806, 25.327], [2.194, 1.247, 21.52], [6.106, 3.097, 22.108], [6.51, 1.739, 19.694], [3.937, 5.027, 19.943], [7.481, 3.659, 17.905], [4.45, 2.829, 19.363], [4.03, 7.994, 19.816], [0.305, 2.312, 10.638], [0.878, 5.049, 17.519], [6.504, 6.558, 21.943], [6.647, 4.796, 19.824], [4.723, 4.875, 15.698], [0.187, 7.433, 16.603], [10.467, 1.27, 17.334], [1.318, 4.531, 19.958], [1.501, 2.854, 16.598], [7.721, 8.63, 16.78], [8.302, 10.309, 20.792], [2.47, 9.513, 17.194], [7.378, 4.291, 15.53], [8.191, 1.55, 17.046], [4.214, 0.875, 15.962], [6.148, 0.295, 14.849], [3.987, 1.825, 12.096], [7.142, 10.319, 18.348], [7.586, 2.121, 14.453], [2.366, 3.77, 12.178], [7.187, 8.516, 14.588], [7.389, 8.432, 11.951], [10.267, 6.7, 19.239], [10.043, 4.515, 15.297], [8.444, 6.649, 14.645], [1.201, 3.054, 14.302], [2.589, 6.224, 16.221]]}, "structure_after_r2SCAN": {"cell_angstrom": [10.5, 10.5, 31.0], "elements": "Si O O Si O O O O O O O O O O Si O O O O Si O Si O Si O O O Si O O Si O Si Si O O O O O Si O O Si Si Si Si Si O O O O O O Si Si O O O Si Si Si Si O O O O O O Si Si O O O O Hf O O Hf Hf O O Hf O O O O O Hf Hf O O Hf Hf O O Hf O O O O O Hf O O O Hf Hf Hf O O Hf O O O Hf O O O O O O O O Hf O Hf Hf Hf Hf O O O O O O O O Hf Hf Hf Hf O O O La La O La La O O La O La O O O O O O O La O La La La O La O O O O La O", "tags": "100111110011010010000000101011011001100100010100000110010011110011111001221221222221111112221121211121212221121212221122112211212111221212221111111111111111111111111111111111", "positions_angstrom": [[5.391, 5.323, 9.88], [6.033, 1.217, 6.288], [3.886, 8.082, 8.603], [4.05, 7.19, 13.56], [0.723, 9.546, 14.834], [2.825, 8.102, 13.984], [8.611, 9.968, 10.334], [8.092, 2.6, 12.119], [4.447, 2.524, 8.014], [1.002, 2.716, 5.251], [3.633, 5.709, 12.997], [9.378, 9.631, 12.88], [8.086, 0.843, 7.973], [1.427, 7.856, 9.7], [3.244, 1.565, 8.544], [6.092, 9.52, 7.82], [0.984, 0.894, 12.748], [9.304, 9.105, 8.022], [6.905, 5.936, 6.016], [1.547, 9.244, 5.854], [5.449, 5.414, 8.266], [9.769, 4.477, 8.483], [0.288, 3.91, 7.383], [2.596, 6.413, 5.978], [1.523, 6.142, 11.587], [10.462, 9.365, 5.575], [8.501, 5.512, 16.994], [6.982, 0.121, 6.99], [5.078, 6.878, 14.758], [3.838, 5.149, 10.434], [2.14, 1.703, 5.866], [5.698, 3.166, 12.985], [9.914, 6.33, 20.67], [4.805, 9.402, 8.791], [7.857, 9.764, 5.921], [9.235, 3.32, 9.402], [9.805, 7.612, 11.136], [8.753, 5.523, 7.793], [1.642, 5.239, 5.379], [0.039, -0.004, 13.732], [5.622, 3.816, 6.115], [9.032, 7.354, 5.959], [8.516, 5.862, 6.229], [8.889, 8.898, 11.488], [4.952, 2.414, 6.463], [8.437, 5.137, 15.356], [9.152, 8.893, 6.387], [4.192, 6.049, 5.958], [2.104, 0.169, 5.314], [2.278, 7.878, 5.272], [9.487, 4.816, 5.368], [2.71, 1.869, 10.026], [0.02, 0.7, 9.183], [5.515, 5.344, 6.631], [2.284, 7.912, 8.355], [5.35, 9.374, 10.326], [2.138, 6.531, 7.532], [2.01, 1.713, 7.502], [9.157, 10.475, 8.863], [0.521, 6.75, 10.455], [2.797, 5.136, 11.695], [6.597, 2.958, 11.577], [3.814, 0.082, 8.382], [1.738, 9.137, 7.458], [0.093, 5.497, 9.549], [5.774, 1.714, 10.938], [6.373, 4.252, 10.57], [4.943, 8.05, 12.491], [5.898, 8.13, 11.188], [0.465, 4.179, 5.793], [3.65, 2.209, 5.516], [5.934, 6.779, 10.371], [7.144, 9.78, 25.518], [1.896, 2.769, 25.535], [7.07, 8.146, 21.342], [1.896, 9.774, 25.523], [4.34, 6.266, 25.584], [2.407, 7.917, 21.456], [5.769, 2.769, 24.044], [9.584, 2.773, 25.581], [7.144, 2.776, 25.511], [0.524, 9.774, 24.051], [9.585, 6.276, 25.575], [9.779, 1.167, 14.623], [8.33, 2.575, 21.266], [0.653, 9.791, 21.977], [3.187, 9.802, 21.223], [1.739, 7.866, 15.671], [7.158, 4.362, 21.492], [1.896, 6.276, 25.534], [4.34, 2.764, 25.579], [0.526, 2.775, 24.06], [2.399, 4.479, 21.356], [2.487, 0.878, 19.296], [9.909, 4.524, 23.766], [6.93, 1.078, 21.406], [1.932, 8.022, 23.572], [9.464, 9.358, 18.314], [5.973, 9.764, 21.921], [4.983, 2.61, 16.837], [7.18, 8.023, 23.566], [8.994, 7.466, 17.554], [9.907, 8.025, 23.76], [4.661, 10.325, 18.03], [1.935, 4.526, 23.578], [8.438, 8.024, 25.148], [3.188, 1.016, 25.157], [10.057, 3.003, 20.325], [3.314, 2.367, 14.4], [7.182, 4.532, 23.562], [3.089, 9.446, 18.918], [4.339, 9.766, 25.582], [6.655, 7.694, 19.442], [9.585, 9.774, 25.574], [8.435, 1.024, 25.145], [7.179, 1.025, 23.56], [9.572, 3.064, 18.355], [1.285, 8.547, 19.772], [9.908, 1.027, 23.761], [4.652, 1.017, 23.76], [3.291, 6.218, 21.846], [5.254, 5.527, 17.452], [4.658, 4.52, 23.769], [3.188, 8.016, 25.157], [9.083, 4.962, 20.969], [5.095, 6.118, 19.261], [8.436, 4.524, 25.149], [10.054, 9.535, 20.279], [5.77, 9.77, 24.049], [0.75, 2.772, 21.953], [0.058, 1.004, 20.037], [3.191, 2.572, 21.333], [1.932, 1.029, 23.572], [4.656, 8.018, 23.766], [9.088, 7.7, 21.09], [7.146, 6.275, 25.528], [0.724, 6.35, 21.662], [0.526, 6.275, 24.057], [5.775, 6.27, 24.054], [3.191, 4.517, 25.162], [1.957, 0.958, 21.342], [5.9, 2.813, 21.946], [6.362, 1.513, 19.541], [3.698, 4.704, 19.745], [7.249, 3.437, 17.75], [4.233, 2.475, 19.202], [3.794, 7.701, 19.656], [0.265, 2.272, 10.632], [0.665, 4.822, 17.395], [6.304, 6.277, 21.817], [6.416, 4.538, 19.678], [4.565, 4.552, 15.419], [-0.01, 7.239, 16.39], [10.249, 1.048, 17.166], [1.075, 4.277, 19.802], [1.315, 2.638, 16.506], [7.537, 8.433, 16.616], [8.079, 10.03, 20.608], [2.471, 9.11, 17.008], [7.183, 4.049, 15.37], [7.962, 1.303, 16.859], [3.978, 0.703, 15.86], [5.845, 0.116, 14.66], [3.897, 1.699, 12.095], [6.934, 10.079, 18.203], [7.422, 1.879, 14.336], [2.219, 3.675, 12.055], [6.925, 8.304, 14.453], [7.367, 8.388, 11.881], [10.026, 6.465, 19.066], [9.839, 4.34, 15.134], [8.162, 6.411, 14.453], [1.077, 3.002, 14.241], [2.333, 5.906, 15.968]]}, "run_times": ["melt and quench of 2 cells with the learned potential PET-MAD, 64 runs (174 atoms): 2,395 to 6,739 s each on 4 vCPUs (AMD EPYC, Intel Xeon).", "r²SCAN relaxation, 128 runs (174 atoms): 139 to 1,175 s each on 16 vCPUs (AMD EPYC, Intel Xeon).", "HSE06 single point, 4 runs (174 atoms): 492 to 1,382 s each on 16 vCPUs (AMD EPYC, Intel Xeon)."]}